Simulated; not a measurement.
{"material": "amorphous SiO₂/largely crystalline HfO₂ with an oxide layer of 50% Li and 50% Ta", "family": "dipole layers between amorphous silica and largely crystalline hafnia", "design": {"dopant": "Li", "codopant": "Ta", "share": 50}, "added_cations_1e14_per_cm2": {"Li": 3.63, "Ta": 3.63}, "method": "Learned potentials made this structure. NEP89 quenched the two films, and PET-MAD relaxed them, and then, with every mass set to 25 u, melted the middle of the stack at 5000 K, held it at 3200 K for 4.5 ps, cooled it to 1400 K in 9 ps and then to 100 K, and relaxed it. r²SCAN at 500 eV (PAW, Γ point, dipole correction) then relaxed it for up to 12 steps, towards 0.12 eV/Å. Atoms tagged 0 stayed where the potentials put them, and those tagged 2 moved as one body. The undoped stacks' and crystalline oxides' values were calculated beforehand in the DFT code, with the same PAW files. A threshold shift is the vacuum step of a blank, which is the same stack with a layer of HfO₂, less this stack's.", "check_against_measurements": "This method missed its check: for six elements, differences between mean shifts were 0.32 V off, where 0.25 was allowed and predicting no change gives 0.44. That supports a large change's direction, and not its size. The other quantities are unchecked. No measured shift was compared for Li.", "limits": "There is no silicon channel, gate metal or fixed charge, and the layer was put at the interface by hand. The potentials have no explicit long-range electrostatics. PET-MAD's energies favour large dipoles more than r²SCAN's do, so it probably exaggerates differences between layers. The slab's free faces can set its gap. The melt's height is fixed by an assumed volume for each oxide, which the added thickness mostly repeats.", "note": "This is one small glass. Its step scatters from glass to glass by 0.6 to 1.2 V, depending on the layer, so only the mean of many is a prediction. A state's shares are as the DFT code divides it among the atoms, and another division would give other shares.", "zero_of_the_shifts": "The blank only adds HfO₂ to HfO₂, which should shift nothing, yet its vacuum step lies 0.26 ± 0.05 V from that of the stack with no layer, for an unknown cause. So the zero of these shifts is unsure by about that much, and those from the blank were mostly more negative than the measured ones.", "threshold_shift_of_all_cells_V": {"mean": -0.584, "standard_error": 0.069, "cells": 128, "mean_from_the_stack_with_no_layer": -0.319}, "r2SCAN": {"vacuum_step_hafnia_less_silica_eV": -1.234, "slab_gap_eV": 3.987, "highest_filled_state_shares": {"O": 0.95, "Si": 0.0, "Hf": 0.05, "Li": 0.0, "Ta": 0.0}, "lowest_empty_state_shares": {"O": 0.47, "Si": 0.0, "Hf": 0.52, "Li": 0.0, "Ta": 0.01}, "threshold_shift_V": -0.441, "largest_force_left_eV_per_angstrom": 0.206, "dopants": {"Li": {"effective_coordination_number": 3.03, "oxygen_bond_angstrom": 1.972, "share_of_its_oxygens_on_Si": 0.67, "share_of_its_oxygens_on_Hf": 0.42}, "Ta": {"effective_coordination_number": 4.88, "oxygen_bond_angstrom": 1.923, "share_of_its_oxygens_on_Si": 0.47, "share_of_its_oxygens_on_Hf": 0.42}}, "Si_O_Si_bridges": 40, "oxygens_on_one_Si": 16, "O_O_bonds": 0}, "structure_from_the_learned_potentials": {"cell_angstrom": [10.5, 10.5, 29.0], "elements": "O O O Si O O O Si Si Si O O O O Si O O O O O O O O O O Si Si O O O Si Si O Si O O Si O O O Si Si Si O Si O O Si O O O O O O O O Si O Si O O Si Si O Si O Si Si O Si O O O Hf O O Hf O O Hf O O O Hf O O Hf Hf Hf O O Hf Hf O O O Hf Hf O O O O O O O Hf O Hf Hf Hf O O O O O O O Hf O O Hf O O Hf O Hf O O O Hf Hf O Hf O O O O O O O O Hf Hf O O Li Ta Ta O O O O Ta O O O Li Li O O O Ta O Li", "tags": "10011101101011011000001010011010111000100000101001110010001011000011011122122111111212222111221121222212211112121222111122112111111121211222212111111111111111111111", "positions_angstrom": [[8.908, 8.464, 11.867], [8.244, 7.063, 5.34], [1.873, 1.411, 7.159], [3.812, 8.664, 15.765], [2.571, 6.188, 13.058], [2.466, 6.318, 10.345], [1.326, 9.439, 7.429], [5.08, 3.314, 12.211], [9.617, 2.656, 9.734], [7.905, 9.722, 8.636], [8.114, 0.407, 12.248], [9.821, 8.393, 6.618], [8.218, 6.162, 12.912], [6.116, 2.064, 12.041], [4.308, 3.884, 6.549], [2.06, 8.476, 11.914], [3.578, 2.873, 12.669], [9.495, 9.501, 8.965], [7.973, 9.884, 5.425], [5.726, 4.216, 5.825], [7.394, 2.097, 5.693], [3.8, 10.243, 7.654], [6.586, 0.033, 14.879], [7.485, 3.846, 7.742], [7.459, 5.762, 9.635], [7.238, 3.66, 6.129], [0.405, 1.994, 6.909], [0.166, 2.23, 10.855], [4.164, 10.275, 16.077], [1.698, 5.361, 7.895], [4.914, 8.637, 12.728], [2.68, 9.256, 8.276], [2.452, 3.569, 10.295], [2.677, 9.906, 11.401], [7.185, 9.654, 10.077], [7.784, 0.582, 7.755], [1.443, 4.853, 6.365], [3.001, 4.612, 5.854], [0.059, 7.164, 17.38], [8.394, 4.509, 5.35], [8.338, 4.94, 8.6], [3.43, 1.327, 7.549], [1.965, 6.646, 8.835], [0.536, 7.417, 8.892], [8.985, 7.552, 13.215], [4.382, 4.26, 8.153], [9.487, 4.268, 9.584], [0.031, 8.687, 8.021], [7.431, 8.528, 7.597], [2.538, 9.76, 9.8], [4.961, 3.923, 10.647], [0.039, 7.197, 13.54], [0.649, 3.451, 6.272], [0.347, 5.81, 5.562], [6.484, 8.812, 12.504], [4.195, 2.248, 6.462], [9.213, 5.822, 5.877], [9.158, 5.789, 7.504], [5.672, 0.373, 16.163], [9.852, 1.128, 6.029], [4.47, 8.392, 14.272], [7.731, 1.947, 11.911], [8.248, 0.815, 6.201], [3.086, 7.684, 8.216], [8.273, 8.459, 6.182], [10.147, 2.132, 8.304], [2.847, 7.058, 11.743], [3.864, 3.447, 9.512], [3.798, 1.894, 9.021], [7.666, 9.489, 11.63], [4.179, 9.924, 12.054], [5.807, 4.38, 13.167], [9.239, 0.986, 21.384], [5.316, 9.822, 22.085], [9.848, 5.959, 19.648], [4.042, 2.68, 23.282], [5.515, 6.143, 21.772], [1.046, 0.615, 17.358], [5.349, 9.506, 19.861], [2.269, 4.321, 19.751], [0.147, 3.018, 16.421], [9.61, 7.843, 21.095], [9.214, 9.224, 17.192], [2.935, 7.705, 23.029], [4.599, 7.834, 16.949], [1.147, 4.356, 21.589], [5.409, 2.609, 21.742], [7.869, 0.943, 22.92], [0.477, 6.352, 21.572], [5.596, 1.884, 16.617], [0.81, 2.671, 19.766], [10.366, 2.006, 18.107], [2.695, 4.358, 22.891], [3.496, 9.66, 23.477], [8.956, 3.816, 21.063], [7.354, 6.646, 20.785], [0.076, 2.554, 21.849], [1.019, 9.099, 17.402], [6.114, 8.091, 22.574], [6.964, 5.93, 23.269], [3.901, 4.263, 21.246], [6.429, 4.328, 21.365], [1.68, 5.193, 15.532], [8.829, 9.464, 22.882], [1.24, 8.3, 22.119], [8.033, 5.062, 19.628], [8.472, 1.349, 18.102], [6.906, 0.23, 19.247], [7.117, 2.847, 17.514], [8.09, 7.564, 22.443], [8.186, 9.45, 19.939], [9.238, 2.612, 23.402], [8.475, 2.959, 12.962], [1.564, 2.688, 23.454], [1.665, 6.114, 23.333], [1.219, 0.697, 21.914], [5.048, 6.416, 19.273], [10.328, 5.212, 16.965], [8.177, 2.172, 10.342], [9.042, 3.994, 18.07], [10.326, 9.793, 21.32], [3.968, 7.733, 21.37], [0.229, 9.337, 19.378], [9.738, 2.59, 14.674], [6.252, 10.5, 23.66], [5.921, 6.237, 17.301], [2.638, 9.034, 18.456], [7.843, 3.207, 15.558], [0.735, 4.442, 12.373], [4.025, 8.076, 19.362], [9.195, 7.895, 19.002], [6.303, 2.152, 19.306], [8.001, 4.256, 22.767], [6.53, 4.541, 18.286], [6.532, 0.881, 21.355], [2.107, 6.252, 20.199], [6.653, 10.038, 17.238], [6.762, 2.695, 23.25], [9.394, 5.989, 22.779], [3.918, 0.883, 21.406], [4.12, 5.971, 23.291], [7.452, 4.765, 14.251], [2.794, 1.079, 23.053], [3.007, 2.502, 15.828], [2.216, 8.589, 15.8], [5.772, 5.756, 10.239], [8.24, 9.816, 15.72], [0.933, 5.572, 13.825], [9.739, 4.872, 14.835], [7.753, 6.768, 18.16], [2.037, 0.78, 11.879], [4.542, 5.017, 16.377], [3.019, 4.065, 16.713], [4.462, 7.356, 11.773], [8.486, 8.408, 14.514], [9.335, 0.671, 15.161], [2.941, 1.099, 17.132], [2.834, 1.77, 14.209], [3.479, 3.391, 18.435], [1.493, 4.764, 17.932], [0.975, 2.341, 13.701], [1.666, 2.699, 11.89], [6.943, 6.032, 15.581], [8.6, 5.578, 11.096]]}, "structure_after_r2SCAN": {"cell_angstrom": [10.5, 10.5, 29.0], "elements": "O O O Si O O O Si Si Si O O O O Si O O O O O O O O O O Si Si O O O Si Si O Si O O Si O O O Si Si Si O Si O O Si O O O O O O O O Si O Si O O Si Si O Si O Si Si O Si O O O Hf O O Hf O O Hf O O O Hf O O Hf Hf Hf O O Hf Hf O O O Hf Hf O O O O O O O Hf O Hf Hf Hf O O O O O O O Hf O O Hf O O Hf O Hf O O O Hf Hf O Hf O O O O O O O O Hf Hf O O Li Ta Ta O O O O Ta O O O Li Li O O O Ta O Li", "tags": "10011101101011011000001010011010111000100000101001110010001011000011011122122111111212222111221121222212211112121222111122112111111121211222212111111111111111111111", "positions_angstrom": [[8.987, 8.315, 11.78], [8.244, 7.063, 5.34], [1.873, 1.411, 7.159], [3.925, 8.156, 15.621], [2.606, 6.04, 12.994], [2.427, 6.25, 10.318], [1.326, 9.439, 7.429], [5.146, 3.209, 12.125], [9.635, 2.616, 9.735], [7.905, 9.722, 8.636], [8.147, 0.262, 12.207], [9.821, 8.393, 6.618], [8.352, 6.0, 12.815], [6.148, 1.935, 11.946], [4.308, 3.884, 6.549], [2.107, 8.381, 11.91], [3.638, 2.784, 12.55], [9.495, 9.501, 8.965], [7.973, 9.884, 5.425], [5.726, 4.216, 5.825], [7.394, 2.097, 5.693], [3.8, 10.243, 7.654], [6.758, -0.098, 14.885], [7.485, 3.846, 7.742], [7.478, 5.775, 9.637], [7.238, 3.66, 6.129], [0.405, 1.994, 6.909], [0.225, 2.131, 10.796], [4.264, 9.748, 15.953], [1.698, 5.361, 7.895], [4.991, 8.414, 12.634], [2.68, 9.256, 8.276], [2.47, 3.59, 10.24], [2.736, 9.81, 11.419], [7.186, 9.591, 10.064], [7.784, 0.582, 7.755], [1.443, 4.853, 6.365], [3.001, 4.612, 5.854], [0.256, 6.732, 17.252], [8.394, 4.509, 5.35], [8.338, 4.94, 8.6], [3.43, 1.327, 7.549], [1.965, 6.646, 8.835], [0.536, 7.417, 8.892], [9.082, 7.41, 13.146], [4.382, 4.26, 8.153], [9.463, 4.23, 9.6], [0.031, 8.687, 8.021], [7.431, 8.528, 7.597], [2.574, 9.73, 9.815], [5.019, 3.881, 10.6], [0.117, 7.047, 13.54], [0.649, 3.451, 6.272], [0.347, 5.81, 5.562], [6.552, 8.61, 12.406], [4.195, 2.248, 6.462], [9.213, 5.822, 5.877], [9.158, 5.789, 7.504], [5.765, -0.197, 16.143], [9.852, 1.128, 6.029], [4.632, 7.971, 14.149], [7.762, 1.794, 11.842], [8.248, 0.815, 6.201], [3.086, 7.684, 8.216], [8.273, 8.459, 6.182], [10.147, 2.132, 8.304], [2.857, 6.947, 11.712], [3.891, 3.445, 9.493], [3.798, 1.894, 9.021], [7.732, 9.338, 11.583], [4.233, 9.758, 12.096], [5.907, 4.258, 13.062], [9.445, 0.432, 21.141], [5.521, 9.268, 21.842], [10.019, 5.322, 19.278], [4.248, 2.126, 23.04], [5.72, 5.589, 21.529], [1.239, 0.166, 17.124], [5.484, 9.029, 19.623], [2.442, 3.748, 19.5], [0.33, 2.676, 16.321], [9.813, 7.276, 20.804], [9.413, 8.734, 16.986], [3.141, 7.151, 22.786], [4.673, 7.306, 16.824], [1.353, 3.802, 21.347], [5.614, 2.056, 21.499], [8.075, 0.389, 22.678], [0.683, 5.798, 21.329], [5.607, 1.186, 16.929], [0.934, 2.139, 19.489], [10.469, 1.453, 17.841], [2.901, 3.805, 22.649], [3.702, 9.106, 23.235], [9.178, 3.283, 20.856], [7.592, 6.079, 20.537], [0.282, 2.0, 21.606], [1.182, 8.642, 17.203], [6.32, 7.537, 22.331], [7.169, 5.376, 23.027], [4.107, 3.709, 21.004], [6.635, 3.774, 21.122], [1.902, 4.795, 15.314], [9.035, 8.91, 22.64], [1.446, 7.746, 21.877], [8.116, 4.41, 19.422], [8.541, 0.691, 17.497], [7.054, -0.253, 19.012], [7.21, 2.368, 17.245], [8.296, 7.01, 22.201], [8.278, 8.914, 19.656], [9.444, 2.059, 23.159], [8.549, 2.796, 12.864], [1.77, 2.135, 23.212], [1.871, 5.56, 23.09], [1.425, 0.143, 21.671], [5.3, 5.935, 19.123], [10.4, 4.777, 17.092], [8.215, 2.052, 10.29], [9.106, 3.304, 17.958], [10.532, 9.239, 21.078], [4.174, 7.179, 21.128], [0.34, 8.896, 19.15], [9.841, 2.359, 14.553], [6.458, 9.946, 23.417], [6.059, 5.745, 17.121], [2.746, 8.519, 18.321], [7.878, 2.938, 15.396], [0.753, 4.347, 12.266], [4.198, 7.569, 19.125], [9.311, 7.362, 18.754], [6.903, 1.771, 19.244], [8.207, 3.702, 22.525], [6.589, 4.014, 18.057], [6.738, 0.328, 21.113], [2.299, 5.692, 19.993], [6.744, 9.332, 17.077], [6.968, 2.141, 23.008], [9.599, 5.435, 22.537], [4.124, 0.33, 21.164], [4.326, 5.417, 23.048], [7.588, 4.575, 14.102], [3.0, 0.525, 22.81], [3.222, 2.046, 15.506], [2.335, 8.041, 15.615], [5.82, 5.762, 10.376], [8.43, 9.638, 15.69], [0.98, 5.38, 13.787], [9.822, 4.606, 14.804], [8.009, 6.072, 17.879], [2.132, 0.698, 11.915], [4.704, 4.492, 16.222], [3.121, 3.593, 16.412], [4.484, 7.207, 11.62], [8.513, 8.277, 14.386], [9.573, 0.427, 14.992], [3.22, 0.822, 17.01], [2.877, 1.354, 13.881], [3.505, 2.752, 18.12], [1.706, 4.38, 17.745], [1.063, 2.268, 13.607], [1.728, 2.649, 11.806], [6.989, 5.838, 15.374], [8.733, 5.552, 11.008]]}, "run_times": ["melt and quench of 2 cells with the learned potential PET-MAD, 64 runs (164 atoms): 1,994 to 6,087 s each on 4 vCPUs (AMD EPYC, Intel Xeon).", "r²SCAN relaxation, 128 runs (164 atoms): 133 to 857 s each on 16 vCPUs (AMD EPYC, Intel Xeon).", "HSE06 single point, 4 runs (164 atoms): 592 to 781 s each on 16 vCPUs (AMD EPYC, Intel Xeon)."]}